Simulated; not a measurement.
{"formula": "Mg6VO8", "space_group": "Fm-3m", "property": "electronic permittivity and Born charges", "method": {"name": "HSE06 perturbation theory, with the ions held, on the structure from r²SCAN+U (U = 1 eV on V), in its magnetic order and averaged over that order's domains", "program": "dft", "known_error": "In our tests of HSE06 on 15 magnetic insulators, beside four in which it gave no value or didn't finish, the electronic permittivity was typically 6% from the measured one, and no crystal's mean error was much over 10%, except in two compounds of Eu, whose values were 20 and 51% too high."}, "notes": ["The indices and the reflectance, at normal incidence, hold well below the gap and above the vibrations, and the polarisability is by Clausius and Mossotti's relation.", "Tensors have x along a and y in the plane of a and b, and a Born tensor is that of the atom at its site's listed position, with a row for each direction of the field. An element's sites are numbered in the structure's order.", "The structure's stability wasn't tested in HSE06.", "The remaining notes are on the crystal's structure and ground state.", "r²SCAN+U can choose the wrong magnetic order, or give one to a crystal that really has none.", "A U can give moments to a compound with one d electron that really has none, as it does the metal SrVO₃, and VO₂, whose ions really pair."], "caution": "Some of these results are doubtful; see the notes after them.", "structure": {"cell": {"a": 8.399}, "sites": [["Mg", "24d", 0, 0.25, 0.25], ["V", "4a", 0, 0, 0], ["O", "8c", 0.25, 0.25, 0.25], ["O", "24e", 0.2305, 0, 0]], "relaxed_in": "r²SCAN+U (U = 1 eV on V)", "starting_structure": "a calculated one from the Alexandria database"}, "values": {"electronic_permittivity": 3.27, "refractive_index": 1.81, "principal_refractive_indices": [1.809, 1.809, 1.809], "birefringence": 0.0, "reflectance_below_the_gap": 0.083, "electronic_polarisability_Å3_per_formula_unit": 15.2, "electronic_permittivity_tensor": [[3.27, 0, 0], [0, 3.27, 0], [0, 0, 3.27]], "born_charges_e": [{"site": "Mg", "mean": 2.0, "tensor": [[2.02, 0, 0], [0, 1.99, 0.74], [0, 0.74, 1.99]]}, {"site": "V", "mean": 4.12}, {"site": "O1", "mean": -1.93}, {"site": "O2", "mean": -2.04, "tensor": [[-2.59, 0, 0], [0, -1.77, 0], [0, 0, -1.77]]}]}, "ground_state": {"method": "r²SCAN+U", "program": "dft", "energy_above_hull_meV_per_atom": 25, "magnetic_order": "ferromagnetic", "kind_of_order_is_decided_in_this_method": false}, "notes_on_the_results": {"notes": ["Where the gap without exact exchange is narrow or closed, as it is here, HSE06's electronic permittivity can be far off.", "The remaining notes are on the crystal's structure and ground state.", "The magnetic order is undecided, since the lowest states are too close to rank with confidence.", "The gap depends on the order: in r²SCAN+U and on the same k-points, another state, with opposed spins and no net moment, has a gap that is 0.26 eV wider."]}, "run_times": {"this_property": ["HSE06 single point (15 atoms, 72 k-points, spin-polarised): 15 min on 16 vCPUs (AMD EPYC).", "HSE06 DFPT permittivity and Born charges with their ground state (15 atoms, 72 k-points, spin-polarised): 2.3 h on 32 vCPUs (AMD EPYC).", "Together these used 77 vCPU-hours."]}}